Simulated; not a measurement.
{"formula": "Mg3Ga4Al", "space_group": "Pmma", "property": "relaxed structure and formation energy", "method": {"name": "r²SCAN", "program": "dft", "known_error": "On alloys and other crystals with few anions or none in our tests, it missed measured formation enthalpies by 0.05 eV per atom and volumes by 1.5% on average. Its competing phases and elements may have used any of our builds. Put on one zero, their energies agreed within 0.13 meV per atom in nine of ten, but about one magnetic run in fifty ended in another state."}, "notes": ["A learned potential took the relaxation's first steps, and DFT finished it. No distortion of lower symmetry was looked for, except any that an order of spins or orbitals brings, so the crystal may be unstable against one.", "The hull is built from a list of measured and predicted phases of these elements, in the same method. Most of those were relaxed by a learned potential and then loosely by DFT, which in a few left the potential's cell as it was.", "The states at the Fermi level are averaged over about 0.1 eV.", "A label such as Mg1 counts that element's sites, in the structure's order.", "The formation energy is relative to hcp Mg, α-Ga and fcc Al.", "Our list of phases has no other structure of this formula, so none was compared."], "structure": {"cell": {"a": 9.64, "b": 6.02, "c": 4.979}, "sites": [["Mg", "2a", 0, 0, 0], ["Mg", "2e", 0.25, 0, 0.3867], ["Mg", "2f", 0.25, 0.5, 0.361], ["Ga", "4h", 0, 0.261, 0.5], ["Ga", "4k", 0.25, 0.262, 0.8688], ["Al", "2b", 0, 0.5, 0]], "relaxed_in": "r²SCAN", "before_relaxation": {"source": "a calculated one from the Alexandria database", "space_group": "Pmma", "cell": {"a": 9.928, "b": 5.91, "c": 5.143}, "sites": [["Mg", "2a", 0, 0, 0], ["Mg", "2e", 0.25, 0, 0.3859], ["Mg", "2f", 0.25, 0.5, 0.3663], ["Ga", "4h", 0, 0.2597, 0.5], ["Ga", "4k", 0.25, 0.2579, 0.8753], ["Al", "2b", 0, 0.5, 0]]}}, "values": {"formation_energy_eV_per_atom": -0.058, "energy_above_hull_meV_per_atom": 86, "cohesive_energy_eV_per_atom": 2.57, "band_gap_eV": 0.0, "states_at_fermi_level_per_eV_per_atom": 0.37, "unenhanced_sommerfeld_coefficient_mJ_per_K2_per_mol_of_atoms": 0.87, "density_g_per_cm3": 4.35, "volume_Å3_per_atom": 18.06, "magnetic_order": "none", "dimensions_of_bonding": 3, "is_polar": false, "nearest_neighbours_Å": {"Mg–Ga": 2.84, "Ga–Al": 2.88}, "neighbours": {"Mg1": "8 Ga (4 at 2.94 and 4 at 2.95 Å), 2 Al at 3.01 Å and 2 Mg at 3.08 Å [cuboctahedron]", "Mg2": "8 Ga (2 at 2.87, 4 at 2.93 and 2 at 3.02 Å) and 4 Mg (2 at 3.01 and 2 at 3.08 Å) [anticuboctahedron]", "Mg3": "8 Ga (2 at 2.84, 4 at 2.89 and 2 at 2.91 Å), 2 Al at 3.01 Å and 2 Mg at 3.01 Å [anticuboctahedron]", "Ga1": "2 Al at 2.88 Å, 4 Ga (1 at 2.88, 2 at 3.03 and 1 at 3.14 Å) and 6 Mg (2 at 2.89, 2 at 2.93 and 2 at 2.94 Å) [cuboctahedron]", "Ga2": "6 Mg at 2.84 to 3.02 Å, 4 Ga (1 at 2.87, 2 at 3.03 and 1 at 3.15 Å) and 2 Al at 2.88 Å [anticuboctahedron]", "Al": "8 Ga at 2.88 Å and 4 Mg at 3.01 Å [cuboctahedron]"}, "lowest_mixture_of_other_formulas": [{"formula": "MgGa2", "space_group": "P6_3/mmc", "share_of_atoms": 0.375, "formation_energy_eV_per_atom": -0.149, "structure_is_from": "the Materials Project"}, {"formula": "MgGaAl", "space_group": "Pnma", "share_of_atoms": 0.375, "formation_energy_eV_per_atom": -0.119, "structure_is_from": "Alexandria"}, {"formula": "MgGa", "space_group": "Cmcm", "share_of_atoms": 0.25, "formation_energy_eV_per_atom": -0.173, "structure_is_by_analogy": true}], "energy_above_that_mixture_meV_per_atom": 86}, "notes_on_the_results": {"notes": ["No moments survive from a start with parallel spins."]}, "run_times": {"relaxation_and_ground_state": ["The learned potential PET-MAD, first guess at the structure, which DFT may not use (16 atoms): 12 s on 4 vCPUs (AMD EPYC).", "r²SCAN single point, 2 runs (16 atoms): 10 s (120 k-points, light settings) and 20 s (36 k-points, spin-polarised) on 4 vCPUs (Intel Xeon).", "r²SCAN single point, 2 runs (16 atoms): 9 s (120 k-points, spin-polarised, light settings) and 11 s (320 k-points) on 16 vCPUs (AMD EPYC).", "r²SCAN relaxation, 2 runs (16 atoms): 17 s (120 k-points, 7 steps) and 20 s (320 k-points, 6 steps) on 16 vCPUs (AMD EPYC).", "r²SCAN single point with band energies (16 atoms, 150 k-points, bands at 162 k-points): 13 s on 16 vCPUs (AMD EPYC).", "Together these used 21 vCPU-minutes."]}}